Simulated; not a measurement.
{"formula": "LaMnCuSi2", "space_group": "I-4m2", "property": "optical response and colour of a metal", "method": {"name": "r²SCAN", "program": "dft", "known_error": "In our tests on 21 metals, its reflectance near 633 nm missed the measured one by 4 percentage points in the median, but by 19 to 28 in copper, TiN and AuAl₂, and in an earlier test by 38 in VN."}, "notes": ["The spectrum is that of independent particles, without local fields or spin–orbit coupling. The free electrons' damping isn't calculated, but taken as 0.1 eV. The transitions between bands are smeared by 0.1 eV, and their lifetimes, which would smooth peaks and dips, are left out.", "A reflectance is a flat surface's at normal incidence, and the colour is that of its mirror reflection in daylight. They and ε are means over polarisations. The film is free-standing and has that mean ε, and the sunlight is AM1.5G. The sphere is far smaller than the wavelength, and a value for a range is a mean over photon energy.", "r²SCAN puts the filled d bands of Cu too high, so any transitions from them begin too low, in a true metal by some tenths of an eV. These are the figures of the magnetic order that is given, and can change much with that order. The plasma energy and colour can be far off if the moments are false. r²SCAN misplaces the f levels of La, so the transitions from or to them are unreliable.", "The lowest plasmon is taken as the first energy at which ε₁ rises through zero with an ε₂ under 2, or under 5 if that zero is sharp. The strongest peak of energy loss can lie far higher. Over 8 eV ε₁ often grazes zero, so the plasmon can be many eV wide, and another zero could have counted. Its energy hasn't been tested against measurement.", "The remaining notes are on the crystal's structure and ground state.", "r²SCAN can give a metal moments that are too large, or that the real one lacks, and can choose the wrong order."], "structure": {"cell": {"a": 4.176, "c": 10.239}, "sites": [["La", "2a", 0, 0, 0], ["Mn", "2c", 0, 0.5, 0.25], ["Cu", "2d", 0, 0.5, 0.75], ["Si", "4e", 0, 0, 0.3796]], "relaxed_in": "r²SCAN", "starting_structure": "a calculated one from the Open Quantum Materials Database"}, "values": {"unscreened_plasma_energy_of_free_electrons_eV": 3.76, "least_unscreened_plasma_energy_over_polarisations_eV": 3.65, "polarisation_of_plasmon_and_onset": "none, as they are those of the mean ε", "lowest_plasmon_eV": 14.86, "interband_onset_eV": null, "reflectance_percent": {"450 nm": 46, "550 nm": 48, "633 nm": 50, "650 nm": 50}, "permittivity_at_633_nm": {"ε1": 5.8, "ε2": 20}, "interband_ε2": {"0.5 eV": 12, "0.75 eV": 19, "1 eV": 19, "1.25 eV": 20, "1.5 eV": 20, "2 eV": 20, "3 eV": 15, "5 eV": 10}, "colour_CIELAB": {"L*": 75, "a*": -1, "b*": 1, "C*": 2}, "sunlight_absorbed_by_an_opaque_piece_percent": 50, "daylight_through_a_10_nm_film_percent": 24, "width_of_hyperbolic_range_eV": 0.0, "absorption_of_a_small_sphere_in_water_um2_per_um3": {"400 to 700 nm": 14, "700 to 1350 nm": 5.3}, "mean_interband_ε2_from_800_to_2500_nm": 19}, "ground_state": {"method": "r²SCAN", "program": "dft", "energy_above_hull_meV_per_atom": 22, "magnetic_order": "ferromagnetic"}, "notes_on_the_results": {"notes": ["The free electrons' plasma energy is 3.76 eV (3.6 across c and 4.0 along c). The mean ε₁ first rises through zero at 0.66 eV, but with an ε₂ of 23 that is too damped to count as a plasmon. The lowest zero that is sharp, or has little loss, is the plasmon at 14.86 eV.", "Up to 8 eV, the mean ε₂ of the transitions between bands has a local peak of 21 at 1.4 eV. It is already over 1 at 0.3 eV, the lowest energy that is looked at, so no onset is given. A clear window, in which it stays under 1 just above the plasmon, is looked for only where the plasmon lies under 5 eV.", "At 633 nm, depending on the polarisation, it reflects 48% across c and 54% along c, a contrast of 6 points.", "The absorption of a small sphere of it in water has no strong, clear peak between 0.5 and 5 eV, but rises to 45 μm² per μm³ by 5 eV. The sphere's plasmon needs ε₁ near −3.5 and a small ε₂.", "From 2.39 eV to 3.51 eV, ε₁ is negative for one polarisation and positive for another, and that is the widest of several such stretches. But to count as hyperbolic it has to be larger in size than ε₂ in both, and no such range is 0.05 eV wide. Within that stretch it comes nearest at 3.04 eV, where ε is 3.0 + 15i across c and −2.8 + 14i along c."]}, "run_times": {"this_property": ["r²SCAN single point with independent-particle optics (5 atoms, 972 k-points, 486-point k-mesh for the optics, 73 bands, k·p interpolation between the k-points, spin-polarised): 88 s on 4 vCPUs (AMD EPYC)."]}}